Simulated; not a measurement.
{"series": "Ions by the loss of F from GaMe₃₋ₙFₙ, in the gas", "what_changes": "the number of Me ligands that F replaces, n", "about": "These values are gathered from the members' own records, and the series may have further members that aren't given here. A pair of members is compared in the methods that have both. The methods disagree on it if two put it in opposite orders, each by more than any stated margin, and it's otherwise too close to tell if one is within that margin. Signs are counted likewise. A percentage is null where the mean size is within the margin. Agreement between methods doesn't show that they're right.", "quantities": [{"quantity": "the threshold at 0 K of dissociative attachment, with the electron on what is lost, in eV", "methods_and_checks": ["A threshold is the least energy that an electron has to bring for the parts at rest, with no barrier or resonance calculated, and a negative one means that the step gives out energy. Single points in PySCF, in a triple-zeta basis with diffuse functions (quadruple zeta for CCSD(T)), on ωB97X-D3(BJ) structures, with a shared spin–orbit shift and, unless the value is vertical, zero-point energy. A member may never have been made. Each ion has the lowest form that any start reached. Other isomers weren't searched for, and may lie lower. Thresholds of attachment aren't checked against measurements."], "members": [{"member": "e⁻ + GaMe2F → GaMe2 + F⁻", "ωB97M-V": 2.48, "PBE0-D3(BJ)": 2.44, "r²SCAN-D4": 2.49, "B2GP-PLYP-D3(BJ)": 2.48, "CCSD(T)": 2.56}, {"member": "e⁻ + GaMeF2 → GaMeF + F⁻", "ωB97M-V": 2.12, "PBE0-D3(BJ)": 2.1, "r²SCAN-D4": 2.12, "B2GP-PLYP-D3(BJ)": 2.15, "CCSD(T)": 2.24}, {"member": "e⁻ + GaF3 → GaF2 + F⁻", "ωB97M-V": 1.74, "PBE0-D3(BJ)": 1.73, "r²SCAN-D4": 1.75, "B2GP-PLYP-D3(BJ)": 1.78, "CCSD(T)": 1.91}], "agreement": {"margin": 0.05, "all methods": {"on_each_member's_sign": {"agree": 3, "disagree": 0}, "on_each_pair's_order": {"agree": 3, "disagree": 0}}, "PBE0-D3(BJ) against ωB97M-V": {"on_each_member's_sign": {"agree": 3, "disagree": 0}, "on_each_pair's_order": {"agree": 3, "disagree": 0}, "mean_difference": -0.0233, "mean_absolute_difference_as_percent_of_the_mean_size": 1.1, "mean_absolute_difference_in_changes_between_members_as_percent_of_their_mean_size": 4.1}, "r²SCAN-D4 against ωB97M-V": {"on_each_member's_sign": {"agree": 3, "disagree": 0}, "on_each_pair's_order": {"agree": 3, "disagree": 0}, "mean_difference": 0.00667, "mean_absolute_difference_as_percent_of_the_mean_size": 0.3, "mean_absolute_difference_in_changes_between_members_as_percent_of_their_mean_size": 1.4}, "B2GP-PLYP-D3(BJ) against ωB97M-V": {"on_each_member's_sign": {"agree": 3, "disagree": 0}, "on_each_pair's_order": {"agree": 3, "disagree": 0}, "mean_difference": 0.0233, "mean_absolute_difference_as_percent_of_the_mean_size": 1.1, "mean_absolute_difference_in_changes_between_members_as_percent_of_their_mean_size": 5.4}, "CCSD(T) against ωB97M-V": {"on_each_member's_sign": {"agree": 3, "disagree": 0}, "on_each_pair's_order": {"agree": 3, "disagree": 0}, "mean_difference": 0.123, "mean_absolute_difference_as_percent_of_the_mean_size": 5.8, "mean_absolute_difference_in_changes_between_members_as_percent_of_their_mean_size": 12.2}}}, {"quantity": "the threshold at 0 K of dissociative ionisation, in eV", "methods_and_checks": ["A threshold is the least energy that an electron has to bring for the parts at rest, with no barrier or resonance calculated, and a negative one means that the step gives out energy. Single points in PySCF, in a triple-zeta basis with diffuse functions (quadruple zeta for CCSD(T)), on ωB97X-D3(BJ) structures, with a shared spin–orbit shift and, unless the value is vertical, zero-point energy. A member may never have been made. Each ion has the lowest form that any start reached. Other isomers weren't searched for, and may lie lower. The check that follows covers only the members that are marked as within it. On 16 measured thresholds of dissociative ionisation (of halomethanes, three hydrides and three carbonyls), ωB97M-V is off by a mean of 0.25 eV (2.1%), which passes the limit of 3% that was set beforehand, as do its trends."], "members": [{"member": "e⁻ + GaMe2F → GaMe2⁺ + F + 2 e⁻", "ωB97M-V": 11.7, "PBE0-D3(BJ)": 11.57, "r²SCAN-D4": 11.78, "B2GP-PLYP-D3(BJ)": 11.71, "CCSD(T)": 11.85}, {"member": "e⁻ + GaMeF2 → GaMeF⁺ + F + 2 e⁻", "ωB97M-V": 12.72, "PBE0-D3(BJ)": 12.62, "r²SCAN-D4": 12.81, "B2GP-PLYP-D3(BJ)": 12.75, "CCSD(T)": 12.89}, {"member": "e⁻ + GaF3 → GaF2⁺ + F + 2 e⁻", "ωB97M-V": 14.33, "PBE0-D3(BJ)": 14.25, "r²SCAN-D4": 14.42, "B2GP-PLYP-D3(BJ)": 14.37, "CCSD(T)": 14.48}], "agreement": {"margin": 0.05, "all methods": {"on_each_member's_sign": {"agree": 3, "disagree": 0}, "on_each_pair's_order": {"agree": 3, "disagree": 0}}, "PBE0-D3(BJ) against ωB97M-V": {"on_each_member's_sign": {"agree": 3, "disagree": 0}, "on_each_pair's_order": {"agree": 3, "disagree": 0}, "mean_difference": -0.103, "mean_absolute_difference_as_percent_of_the_mean_size": 0.8, "mean_absolute_difference_in_changes_between_members_as_percent_of_their_mean_size": 1.9}, "r²SCAN-D4 against ωB97M-V": {"on_each_member's_sign": {"agree": 3, "disagree": 0}, "on_each_pair's_order": {"agree": 3, "disagree": 0}, "mean_difference": 0.0867, "mean_absolute_difference_as_percent_of_the_mean_size": 0.7, "mean_absolute_difference_in_changes_between_members_as_percent_of_their_mean_size": 0.4}, "B2GP-PLYP-D3(BJ) against ωB97M-V": {"on_each_member's_sign": {"agree": 3, "disagree": 0}, "on_each_pair's_order": {"agree": 3, "disagree": 0}, "mean_difference": 0.0267, "mean_absolute_difference_as_percent_of_the_mean_size": 0.2, "mean_absolute_difference_in_changes_between_members_as_percent_of_their_mean_size": 1.1}, "CCSD(T) against ωB97M-V": {"on_each_member's_sign": {"agree": 3, "disagree": 0}, "on_each_pair's_order": {"agree": 3, "disagree": 0}, "mean_difference": 0.157, "mean_absolute_difference_as_percent_of_the_mean_size": 1.2, "mean_absolute_difference_in_changes_between_members_as_percent_of_their_mean_size": 0.8}}}, {"quantity": "the threshold at 0 K of dissociative attachment, with the electron on what remains, in eV", "methods_and_checks": ["A threshold is the least energy that an electron has to bring for the parts at rest, with no barrier or resonance calculated, and a negative one means that the step gives out energy. Single points in PySCF, in a triple-zeta basis with diffuse functions (quadruple zeta for CCSD(T)), on ωB97X-D3(BJ) structures, with a shared spin–orbit shift and, unless the value is vertical, zero-point energy. A member may never have been made. Each ion has the lowest form that any start reached. Other isomers weren't searched for, and may lie lower. Thresholds of attachment aren't checked against measurements."], "members": [{"member": "e⁻ + GaMe2F → GaMe2⁻ + F", "ωB97M-V": 4.83, "PBE0-D3(BJ)": 4.78, "r²SCAN-D4": 4.89, "B2GP-PLYP-D3(BJ)": 4.9, "CCSD(T)": 4.85}, {"member": "e⁻ + GaMeF2 → GaMeF⁻ + F", "ωB97M-V": 3.8, "PBE0-D3(BJ)": 3.78, "r²SCAN-D4": 3.9, "B2GP-PLYP-D3(BJ)": 3.91, "CCSD(T)": 3.91}, {"member": "e⁻ + GaF3 → GaF2⁻ + F", "ωB97M-V": 2.14, "PBE0-D3(BJ)": 2.16, "r²SCAN-D4": 2.27, "B2GP-PLYP-D3(BJ)": 2.3, "CCSD(T)": 2.35}], "agreement": {"margin": 0.05, "all methods": {"on_each_member's_sign": {"agree": 3, "disagree": 0}, "on_each_pair's_order": {"agree": 3, "disagree": 0}}, "PBE0-D3(BJ) against ωB97M-V": {"on_each_member's_sign": {"agree": 3, "disagree": 0}, "on_each_pair's_order": {"agree": 3, "disagree": 0}, "mean_difference": -0.0167, "mean_absolute_difference_as_percent_of_the_mean_size": 0.8, "mean_absolute_difference_in_changes_between_members_as_percent_of_their_mean_size": 2.6}, "r²SCAN-D4 against ωB97M-V": {"on_each_member's_sign": {"agree": 3, "disagree": 0}, "on_each_pair's_order": {"agree": 3, "disagree": 0}, "mean_difference": 0.0967, "mean_absolute_difference_as_percent_of_the_mean_size": 2.7, "mean_absolute_difference_in_changes_between_members_as_percent_of_their_mean_size": 2.6}, "B2GP-PLYP-D3(BJ) against ωB97M-V": {"on_each_member's_sign": {"agree": 3, "disagree": 0}, "on_each_pair's_order": {"agree": 3, "disagree": 0}, "mean_difference": 0.113, "mean_absolute_difference_as_percent_of_the_mean_size": 3.2, "mean_absolute_difference_in_changes_between_members_as_percent_of_their_mean_size": 3.3}, "CCSD(T) against ωB97M-V": {"on_each_member's_sign": {"agree": 3, "disagree": 0}, "on_each_pair's_order": {"agree": 3, "disagree": 0}, "mean_difference": 0.113, "mean_absolute_difference_as_percent_of_the_mean_size": 3.2, "mean_absolute_difference_in_changes_between_members_as_percent_of_their_mean_size": 7.1}}}]}